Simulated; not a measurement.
{"formula": "LaY2Ru", "space_group": "Cmcm", "property": "Bader charges", "method": {"name": "r²SCAN, with Bader's analysis of the density", "program": "our DFT code", "known_error": "In our tests on over 100 crystals, our DFT code's and VASP's mean charges of an element differed by 0.01 e in the median, and by about 0.3 e at most, in perchlorates, where our DFT code's match a calculation with all the electrons."}, "notes": ["A Bader charge is not an oxidation state: in a salt it's usually smaller, and in an alloy it also counts how the atoms share the space.", "Our own script averages the atoms' charges, and gives any maximum of the density on a bond between two like atoms of a non-metal or metalloid to those atoms.", "Electrons between the atoms, as in an electride, count as an atom's unless the density has a maximum there."], "caution": "The crystal's structure or ground state is in some doubt; see the notes after the results.", "structure": {"cell": {"a": 3.875, "b": 12.397, "c": 9.556}, "sites": [["La", "4c", 0, 0.0831, 0.25], ["Y", "8f", 0, 0.3533, 0.0749], ["Ru", "4c", 0, 0.737, 0.25]], "relaxed_in": "r²SCAN", "starting_structure": "a calculated one from the Alexandria database"}, "values": {"mean_charges_e": {"La": 0.58, "Y": 0.97, "Ru": -2.52}, "mean_basin_volumes_Å3": {"La": 30.8, "Y": 24.5, "Ru": 35.0}}, "ground_state": {"method": "r²SCAN", "program": "our DFT code", "energy_above_hull_meV_per_atom": 38, "magnetic_order": "ferromagnetic", "kind_of_order_is_decided_in_this_method": false}, "notes_on_the_results": {"notes": ["The remaining notes are on the crystal's structure and ground state.", "Another structure of this formula, one from Alexandria in space group Pnma, lies 38 meV per atom below the crystal.", "The magnetic order is undecided, since a rougher run with opposed spins, which are slight within the atomic spheres, ended near or below parallel spins and wasn't followed up. DFT often gives a metal weak moments that the real one lacks, so this one's may not be real."]}, "run_times": {"this_property": ["Our DFT code, r²SCAN single point with Bader charges (8 atoms, 432 k-points, spin-polarised): 37 s on 16 vCPUs (AMD EPYC)."]}}